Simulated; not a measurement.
{"material": "amorphous Ti₃₃Bi₃₁Ta₂₄La₁₂ oxide", "family": "optical oxide films and glasses", "design": {"base": "Ti", "second": "Ta", "second_percent": 24, "third": "Bi", "third_percent": 31, "fourth": "La", "fourth_percent": 12}, "nominal_atomic_percent": {"Bi": 10.67, "La": 4.13, "O": 65.58, "Ta": 8.26, "Ti": 11.36}, "method": "One cell of this glass, which learned potentials quenched from the melt and DFT then relaxed. One cell's values scatter about the glass's. Springs kept the hot anions from pairing. So fast a quench leaves more disorder than a real glass has, and the composition may really crystallise or unmix. VASP then calculated the cells in r²SCAN+rVV10 at one k-point, without spin. A cell counts as relaxed if no force is over 0.15 eV/Å. A learned potential proposes how the ions follow a strain or a field, and directions in which it slides are pinned. That can leave one cell's modulus a fifth too high. The moduli are Voigt's averages, an upper bound. Neighbours are counted within 1.32 times the cation's usual distance to its three nearest anions, and their means are over the cations. The mean bond length averages each kind of bond's median. The formation energy is from the elements' crystals and molecules, whose runs had their own cutoff and k-meshes, with no correction. ε∞ and the Born charges are plain r²SCAN's. ε∞ and the Born charges are from our DFT code, by perturbation theory on a 3×3×3 mesh, and the ions' part of κ from its r²SCAN+rVV10 forces at one k-point. For the charges and the ions' part, our DFT code first relaxed each cell's atoms and volume again, in r²SCAN+rVV10. ε∞, the other values and any relaxed structure shown are of the cells as VASP had relaxed them. The spectrum is VASP's r²SCAN+U, with a U of 3 eV on La's 4f shell, in Dudarev's form. It is of independent electrons on a 2×2×2 mesh, with the empty bands raised by HSE06's shift from r²SCAN+U's levels. Tauc's line is fitted where α is 30,000 to 200,000 per cm, and no gap is given where it ends well below the cells' lowest transitions. The index is at 633 nm, from our DFT code's ε∞, with that spectrum's dispersion.", "check_against_measurements": {"summary": "Against measurements on dense films and bulk glasses of oxides and oxynitrides, this method's mean error, and its root-mean-square error in a change, were: density 1% low and 5% (45 cases); Young's modulus 18% low and 21% (29 cases); index 1% high and 3% (34 cases); dielectric constant κ 3% low and 37% (76 cases); Tauc gap 13% low and 23% (31 cases, and 1 with no value). Over amorphous materials of all sorts, they were 1% high and 2% for 50 bond lengths, and 1% high and 13% for 53 coordination numbers. No formation energy or thermal conductivity was compared. Those cases had ε∞, the Born charges and the forces from VASP, so the index and κ with our DFT code's haven't been compared with measurements. Those cases had no U on La, so the Tauc gap and the index with it haven't been compared with measurements.", "properties": {"density": {"bar": "met", "least_change_taken_as_resolved": "12%"}, "Young's modulus": {"bar": "missed, with an error in a change of 21% (23% among films), against a bar of 11% and 64% for predicting no change", "least_change_taken_as_resolved": "26%"}, "refractive index": {"bar": "missed, with an error in a change of 4.1% among films, against a bar of 3.5% and 19% for predicting no change", "least_change_taken_as_resolved": "7%"}, "dielectric constant κ": {"bar": "missed, with an error in a change of 37% (45% among films), against a bar of 15% and 90% for predicting no change", "least_change_taken_as_resolved": "57%"}, "Tauc gap": {"bar": "missed, with an error in a change of 23%, against a bar of 9% and 39% for predicting no change", "least_change_taken_as_resolved": "26%"}, "mean bond length": {"bar": "missed, with an error in a change of 2.7% among films, against a bar of 2% and 22% for predicting no change", "least_change_taken_as_resolved": "4%"}, "mean coordination number": {"bar": "missed, with an error in a change of 13% (15% among films), against a bar of 10% and 69% for predicting no change", "least_change_taken_as_resolved": "17%"}}}, "atoms_in_the_cell": {"Bi": 10, "La": 4, "O": 63, "Ta": 8, "Ti": 11}, "density_g_per_cm3": 7.063, "mean_coordination": 5.758, "mean_bond_length_angstrom": 2.16, "formation_energy_ev_per_atom": -2.807, "static_dielectric_constant": 33.112, "refractive_index": 2.324, "tauc_gap_ev": 3.946, "electronic_dielectric_constant": 5.117, "hse06_gap_between_levels_at_gamma_ev": 4.021, "failures": ["It gave no elastic constants. They came out unstable, which this method's noise can cause."], "structure_from_the_learned_potential": {"cubic_cell_side_angstrom": 11.005, "positions_angstrom": {"Bi": [[5.076, 2.057, 7.3], [3.388, 4.515, 4.633], [8.52, 1.2, 2.126], [5.646, 4.739, 1.769], [5.287, 5.54, 7.934], [9.144, 0.841, 6.15], [2.713, 5.961, 0.347], [9.286, 4.713, 1.877], [0.966, 1.945, 1.334], [2.482, 0.649, 4.801]], "La": [[7.005, 3.656, 4.808], [10.433, 9.032, 8.461], [3.232, 10.39, 9.141], [7.041, 10.862, 9.919]], "O": [[0.801, 5.721, 1.94], [9.201, 2.799, 5.321], [0.151, 4.786, 4.696], [0.457, 8.805, 10.761], [5.042, 1.094, 9.293], [4.764, 10.038, 0.15], [0.243, 1.797, 6.456], [10.026, 3.299, 0.511], [5.258, 8.836, 8.803], [7.695, 5.802, 4.062], [7.263, 4.731, 6.997], [6.995, 8.516, 10.694], [4.888, 3.642, 8.907], [2.839, 9.164, 7.257], [7.177, 6.594, 8.812], [7.857, 5.611, 0.525], [8.95, 7.99, 0.99], [1.702, 5.603, 9.563], [10.973, 2.457, 9.267], [1.96, 2.689, 4.655], [1.922, 6.859, 4.307], [10.493, 0.494, 1.154], [0.923, 9.121, 5.195], [4.992, 3.649, 3.442], [2.578, 0.804, 2.68], [7.321, 1.0, 4.512], [4.587, 1.241, 4.978], [0.515, 9.166, 2.311], [3.974, 8.333, 5.018], [3.834, 4.02, 0.534], [0.771, 7.326, 7.254], [5.663, 7.895, 1.509], [4.525, 6.234, 3.173], [3.025, 8.218, 10.665], [3.099, 1.283, 7.294], [4.974, 10.319, 3.125], [1.899, 3.707, 7.452], [3.198, 8.681, 2.279], [9.312, 10.081, 10.262], [7.998, 9.433, 7.996], [6.772, 8.479, 3.637], [4.765, 6.357, 10.341], [8.47, 4.212, 9.291], [10.726, 2.672, 2.978], [9.576, 6.909, 9.325], [5.926, 10.318, 6.37], [2.33, 10.745, 0.492], [8.455, 1.472, 8.411], [2.549, 2.035, 9.802], [4.809, 4.059, 6.152], [7.106, 10.596, 1.336], [6.564, 7.526, 6.116], [2.877, 6.139, 6.733], [9.935, 7.39, 3.841], [7.974, 1.737, 0.036], [4.667, 1.584, 0.903], [10.533, 0.33, 4.368], [9.04, 6.843, 6.468], [9.038, 9.802, 2.568], [8.956, 9.263, 5.209], [10.486, 4.907, 7.639], [0.957, 0.016, 8.438], [7.61, 3.445, 2.432]], "Ta": [[1.292, 5.46, 7.785], [10.44, 9.498, 3.986], [8.096, 7.422, 4.895], [9.151, 2.607, 9.797], [2.259, 7.953, 6.028], [8.702, 5.625, 7.894], [1.298, 1.863, 8.051], [4.695, 8.114, 3.287]], "Ti": [[5.84, 10.997, 4.668], [4.056, 0.057, 1.564], [8.137, 7.024, 10.469], [0.438, 6.264, 3.59], [5.05, 8.145, 10.642], [6.461, 8.855, 7.368], [1.899, 9.083, 0.968], [4.147, 2.556, 10.343], [0.027, 3.001, 4.742], [7.382, 8.882, 1.736], [10.093, 9.572, 0.783]]}}, "structure_relaxed_by_dft": {"cubic_cell_side_angstrom": 10.978, "positions_angstrom": {"Bi": [[5.05, 1.991, 7.248], [3.357, 4.47, 4.541], [8.525, 1.204, 2.18], [5.596, 4.533, 1.655], [5.237, 5.495, 7.827], [9.087, 0.827, 6.136], [2.667, 5.96, 0.319], [9.225, 4.77, 1.936], [0.845, 2.182, 1.251], [2.46, 0.62, 4.754]], "La": [[6.956, 3.66, 4.788], [10.387, 8.963, 8.383], [3.195, 10.341, 9.128], [6.988, 10.859, 9.92]], "O": [[0.769, 5.536, 2.074], [9.129, 2.802, 5.296], [0.211, 4.798, 4.89], [0.502, 8.828, 10.708], [4.981, 1.048, 9.227], [4.783, 10.03, 0.166], [0.175, 1.81, 6.447], [10.02, 3.381, 0.486], [5.252, 8.804, 8.823], [7.812, 5.773, 4.107], [7.203, 4.739, 6.986], [7.005, 8.541, 10.687], [4.829, 3.615, 8.866], [2.874, 9.068, 7.264], [7.122, 6.608, 8.816], [7.731, 5.654, 0.598], [8.983, 8.004, 0.973], [1.725, 5.611, 9.441], [10.921, 2.361, 9.294], [1.906, 2.664, 4.62], [1.987, 6.816, 4.252], [10.475, 0.574, 1.133], [0.991, 9.116, 5.141], [4.946, 3.513, 3.399], [2.736, 0.906, 2.659], [7.278, 0.971, 4.514], [4.585, 1.191, 4.975], [0.564, 9.203, 2.298], [4.015, 8.315, 4.998], [3.578, 3.956, 0.478], [0.754, 7.262, 7.135], [5.704, 7.947, 1.521], [4.68, 6.128, 3.155], [3.03, 8.237, 10.568], [3.053, 1.22, 7.216], [4.945, 10.238, 3.108], [1.873, 3.638, 7.41], [3.185, 8.428, 2.238], [9.305, 10.107, 10.217], [7.975, 9.4, 7.994], [6.829, 8.443, 3.636], [4.725, 6.325, 10.532], [8.365, 4.23, 9.324], [10.619, 2.813, 2.984], [9.547, 6.867, 9.334], [5.921, 10.314, 6.409], [2.411, 10.724, 0.548], [8.351, 1.525, 8.356], [2.496, 1.935, 9.742], [4.785, 4.05, 6.107], [7.072, 10.617, 1.385], [6.552, 7.509, 6.103], [2.89, 6.075, 6.661], [9.956, 7.413, 3.846], [7.968, 1.754, 0.057], [4.788, 1.676, 0.836], [10.531, 0.373, 4.332], [9.034, 6.883, 6.524], [9.066, 9.829, 2.538], [8.993, 9.27, 5.227], [10.406, 4.846, 7.665], [0.907, 10.932, 8.322], [7.556, 3.453, 2.434]], "Ta": [[1.259, 5.404, 7.687], [10.464, 9.498, 3.961], [8.117, 7.431, 4.91], [9.086, 2.61, 9.76], [2.303, 7.906, 5.985], [8.656, 5.627, 7.917], [1.272, 1.818, 8.03], [4.715, 8.027, 3.254]], "Ti": [[5.813, 10.906, 4.661], [4.113, 0.177, 1.576], [8.086, 7.018, 10.467], [0.448, 6.207, 3.673], [5.028, 8.159, 10.662], [6.431, 8.822, 7.379], [1.941, 9.069, 0.961], [4.083, 2.551, 10.266], [10.976, 3.008, 4.782], [7.411, 8.892, 1.727], [10.115, 9.613, 0.743]]}}, "run_times": ["r²SCAN response to a field in our DFT code, 8 runs (96 to 102 atoms): 37 to 52 s each on one H100.", "r²SCAN+rVV10 relaxation in our DFT code, 4 runs (96 to 102 atoms): 82 to 164 s each on 8 vCPUs (AMD EPYC).", "r²SCAN+rVV10 force constants in our DFT code, along moves proposed by the learned potential PET-MAD-S 1.6, 4 runs (96 to 102 atoms): 156 to 355 s each on 8 vCPUs (AMD EPYC, Intel Xeon)."]}